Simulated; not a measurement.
{"what": "The least recoil energy that knocks Cl off a surface, as in sputtering and in the ion step of plasma atomic layer etching", "surface": "Si(111), with one H on each top Si atom, then modified (added HCl: 6 in the cell, or 5.2 per nm²)", "kick": "It's given to the Cl atom, along the outward normal.", "series": "Other records change the material, its ending, the modifier, its coverage, the kicked atoms or the angle.", "method": "Born–Oppenheimer molecular dynamics in plane-wave PAW DFT, with r²SCAN in VASP, a cutoff of 400 eV and no dipole correction. It has a shifted 2×2 mesh, Gaussian smearing of 0.08 eV, whose free energy it follows, and the PAW files Cl, H and Si.", "search": "The kicked atoms are given one common velocity, and the rest start still, at 0 K. Velocity Verlet moves them on VASP's forces, with no thermostat and a time step that keeps each move under about 0.1 Å. As bonds stretch, the electrons are solved again from spin-polarised starts, and a lower state is taken. A trial near the threshold then goes back to about where that state became the lower. The energy that it still gains is added to the outward motion of the kicked atoms and their ligands. A trial ends once the leading atom has turned back, or has come clear, with whatever it carries, by 2.5 Å more than the covalent radii's sum and at least 4 Å, or by 0.8 Å less once it's over the whole slab and pulled by under 0.2 eV/Å. One that does neither in 1.6 ps or 700 steps, or that nears the slab's next image, counts as not leaving. One that is clear counts as leaving if it has energy to spare. That is its kinetic energy along the normal, less the binding that remains and the numerical drift of the total energy, of which a hot molecule, or one with atoms that weren't kicked, is charged only its rise's share. The binding comes from the slab and the fragment calculated apart, each neutral and as it stands. Kicks are tried until one that takes it off and one that doesn't lie within 6%. That assumes that a stronger kick never does less, which can fail where the atom runs into others or can take them with it. Where that seemed likely, a weaker kick was tried too.", "limits": "This is one site and one direction, and counts only the first flight. What leaves is taken to be neutral, and the electrons stay in their lowest state that was found. Their total spin is free to change, which a real flight may be too quick for, and would then cost more. There are no vibrations, which would spread the threshold, and no spin–orbit coupling, which would lower it for a heavy open-shell atom. It isn't the ion energy at which sputtering begins, since an ion passes on only part of its energy, and that has to be turned outwards.", "check_against_measurements": "Three thresholds in r²SCAN were checked against electron-beam damage. A threshold's largest part is the energy to free an atom, which was checked by 24 elements' cohesive energies, without zero-point or spin–orbit terms. In r²SCAN those are a mean of 0.36 eV (6%) off, and the differences between elements 0.51 eV (25%), of which 94% have the right sign. The three thresholds meet the marks that were set beforehand, but those differences miss theirs, of 20%, so a comparison between elemental solids is rough. Its bonds to other elements weren't checked.", "slab": "Cl₆H₂₄Si₅₄, over 115 Å². The slab was cut from the bulk crystal, with 3 bilayers and an H-capped back. The lowest bilayer and its H are held. The modified layer is the lowest, in r²SCAN+rVV10 in our DFT code, of those that learned potentials proposed after 14,371 trial structures. A plasma leaves a layer that is less ordered, and often thicker. Its lattice is r²SCAN+rVV10's, from our DFT code. Its free atoms were relaxed in r²SCAN in VASP, to a largest force of 0.04 eV/Å.", "threshold_in_r²SCAN": {"eV": 5.94, "between_eV": [5.913, 6.204], "found": "where the spare energy vanishes, by interpolation", "the_Cl_leaves_just_above_it_as": "Cl", "ratio_to_the_frozen_removal_energy": 1.33}, "the_kicked_atoms": {"about": "In r²SCAN, before the kick. Bonds are judged by distance, up to 1.25 times the covalent radii's sum, but none is counted between a compound's cations, and only one for an H on a non-metal. Bader's charges scatter by about 0.1 e between like atoms, and divide a bond between the host's own atoms unreliably.", "kicked_mass_Da": 35.5, "depth_of_the_Cl_under_the_highest_atom_Å": 0.0, "bonds_to_the_rest_Å": {"Cl–Si": [2.04]}, "Bader_charges_e": {"the_kicked_Cl": -0.73, "mean_of_the_atoms_that_hold_it": {"Si": 1.83}}, "the_slab's_gap_on_these_k_points_eV": 1.6}, "frozen_removal_energy": {"about": "The energy to take the kicked atoms far away with every atom frozen, theirs and the slab's, as single points on the r²SCAN structure. The slab and the free atoms are each neutral, and each the lowest that a few starting spins led to. The other methods start from r²SCAN's electronic states, and only rVV10 has long-range dispersion. Nothing relaxes, so it's more than a desorption energy.", "eV": {"r²SCAN": 4.46, "r²SCAN+rVV10": 4.53, "PBEsol": 4.73, "RPBE": 4.21, "HSE06": 4.47}, "the_methods": "agree that it costs energy", "spread_eV": 0.52, "spread_%_of_r²SCAN's": 11.6, "moments_in_r²SCAN_μB": {"free Cl": 1, "the slab that is left": 1.0}}, "trials_in_r²SCAN": [{"kick_eV": 5.026, "outcome": "the Cl turned back", "after_fs": 104, "steps_calculated": 49, "highest_rise_Å": 2.19, "drift_of_the_total_energy_%_of_the_kick": 1.0}, {"kick_eV": 5.913, "outcome": "Cl comes clear, but would fall back", "after_fs": 128, "steps_calculated": 63, "highest_rise_Å": 3.54, "kinetic_energy_along_the_normal_eV": 0.4, "binding_that_remains_eV": 0.4, "spare_eV": -0.05, "gained_by_changes_of_spin_state_eV": 0.03, "drift_of_the_total_energy_%_of_the_kick": 0.8}, {"kick_eV": 6.204, "outcome": "Cl leaves", "after_fs": 99, "steps_calculated": 48, "highest_rise_Å": 3.35, "kinetic_energy_along_the_normal_eV": 0.9, "binding_that_remains_eV": 0.3, "spare_eV": 0.54, "gained_by_changes_of_spin_state_eV": 0.03, "drift_of_the_total_energy_%_of_the_kick": 0.9}, {"kick_eV": 6.545, "outcome": "Cl leaves", "after_fs": 84, "steps_calculated": 42, "highest_rise_Å": 3.24, "kinetic_energy_along_the_normal_eV": 1.38, "binding_that_remains_eV": 0.31, "spare_eV": 1.03, "gained_by_changes_of_spin_state_eV": 0.04, "drift_of_the_total_energy_%_of_the_kick": 0.8}], "the_slowest_flight_that_left": {"about": "In r²SCAN, after the kick of 6.204 eV. The rise, the kinetic energy and the pull are along the normal, for the centre of mass of the kicked atoms with any ligands that hung on them, less any that have broken away. Their moment is that within the PAW spheres, which hold only part of it.", "columns": ["fs", "rise_Å", "kinetic_energy_eV", "the_cell's_potential_energy_eV", "pull_back_eV_per_Å", "moment_μB"], "rows": [[9.27, 0.52, 5.25, 0.92, 2.72, 0.0], [20.02, 1.05, 3.8, 2.15, 2.57, 0.0], [32.65, 1.58, 2.58, 3.16, 2.08, 0.0], [45.85, 2.02, 1.75, 3.9, 1.65, 0.0], [63.45, 2.52, 1.24, 4.34, 0.75, 0.44], [83.25, 3.0, 0.99, 4.4, 0.34, 0.49]], "hardest_pull_eV_per_Å": 2.79, "at_a_rise_of_Å": 0.7, "as_Cl_comes_clear": {"angle_from_the_normal_deg": 23, "kinetic_energy_of_its_sideways_motion_eV": 0.16, "kinetic_energy_of_the_slab_eV": 0.79, "largest_move_of_an_atom_of_the_slab_Å": 0.82}}, "least_energy_of_a_particle_that_could_give_the_kick": {"about": "By the kinematics of one elastic head-on collision, from the r²SCAN threshold. They hold only for one direct hit from behind the atom, as by an electron that has crossed a thin foil, and aren't thresholds for a plasma's ions.", "an_ion_eV": {"He": 16.3, "Ne": 6.42, "Ar": 5.96, "Kr": 7.11, "Xe": 8.87}, "an_electron_keV": 88.3}, "tests_of_the_method": {"The frozen removal energy in r²SCAN on a Γ-centred 3×3 mesh": {"eV": 4.46, "difference_eV": 0.0, "difference_%": 0.0}}, "structure": {"about": "In Å, with atoms counted from 0.", "cell": [[11.531, 0.0, 0.0], [-5.766, 9.986, 0.0], [0.0, 0.0, 27.9]], "symbols": ["Si", "Si", "Si", "Si", "Si", "Si", "Si", "Si", "Si", "Si", "Si", "Si", "Si", "Si", "Si", "Si", "Si", "Si", "H", "H", "H", "H", "H", "H", "H", "H", "H", "Si", "Si", "Si", "Si", "Si", "Si", "Si", "Si", "Si", "Si", "Si", "Si", "Si", "Si", "Si", "Si", "Cl", "H", "Cl", "H", "Cl", "H", "H", "Si", "Si", "Si", "Si", "Si", "Si", "Si", "Si", "H", "H", "Cl", "H", "Si", "Si", "Si", "Si", "Si", "Si", "Si", "Si", "Si", "H", "H", "Si", "Si", "Si", "H", "H", "H", "H", "H", "Cl", "H", "Cl"], "positions": [[1.922, 7.767, 3.496], [5.766, 1.11, 3.496], [3.844, 4.438, 3.496], [5.766, 7.767, 3.496], [9.609, 1.11, 3.496], [7.687, 4.438, 3.496], [-1.922, 7.767, 3.496], [1.922, 1.11, 3.496], [0.0, 4.438, 3.496], [0.0, 6.658, 4.28], [3.844, 0.0, 4.28], [1.922, 3.329, 4.28], [3.844, 6.658, 4.28], [7.687, 0.0, 4.28], [5.766, 3.329, 4.28], [-3.844, 6.658, 4.28], [0.0, 0.0, 4.28], [-1.922, 3.329, 4.28], [1.922, 7.767, 2.0], [5.766, 1.11, 2.0], [3.844, 4.438, 2.0], [5.766, 7.767, 2.0], [9.609, 1.11, 2.0], [7.687, 4.438, 2.0], [-1.922, 7.767, 2.0], [1.922, 1.11, 2.0], [0.0, 4.438, 2.0], [3.852, 6.649, 6.642], [7.689, -0.015, 6.61], [-3.836, 6.654, 6.634], [-5.768, 9.988, 6.634], [-1.92, 3.34, 6.642], [0.0, 6.649, 6.64], [1.907, 3.341, 6.639], [1.929, 5.556, 7.457], [5.782, 5.541, 7.435], [3.84, 8.875, 7.416], [-1.92, 5.557, 7.462], [-3.838, 8.877, 7.4], [-0.009, 2.215, 7.438], [0.015, 2.228, 9.797], [1.966, 5.508, 9.828], [5.789, 7.778, 10.493], [3.648, 6.623, 13.933], [-2.645, 7.477, 12.181], [6.059, 3.321, 15.873], [6.707, 5.982, 13.472], [0.36, 7.111, 13.72], [5.793, 7.829, 11.981], [9.018, 5.287, 13.599], [3.887, 8.867, 9.761], [7.677, 4.937, 13.069], [-1.883, 5.588, 9.832], [2.193, 7.763, 13.054], [2.14, 7.674, 10.719], [7.094, 2.953, 14.155], [9.909, 0.918, 10.855], [0.02, 4.436, 10.593], [10.466, 0.571, 12.189], [2.367, 9.139, 13.557], [8.798, 1.932, 14.637], [0.016, 4.393, 12.082], [5.765, 3.332, 6.622], [3.828, 0.013, 6.604], [3.837, 2.226, 7.382], [5.79, 5.555, 9.792], [-3.841, 8.889, 9.74], [3.897, 2.194, 9.714], [3.904, 4.379, 10.547], [-2.135, 7.72, 10.803], [1.973, 1.122, 10.489], [-0.919, 8.548, 10.931], [3.903, 4.33, 12.035], [-0.021, 8.888, 7.345], [7.686, 2.197, 7.356], [7.706, 4.617, 10.741], [-0.065, 8.937, 8.829], [7.677, 2.125, 8.841], [5.112, 1.44, 10.136], [-3.884, 3.158, 10.528], [8.616, 1.598, 11.082], [5.941, 1.714, 13.003], [0.905, 8.451, 10.473], [2.041, 1.118, 12.569]], "held_atoms": [0, 1, 2, 3, 4, 5, 6, 7, 8, 9, 10, 11, 12, 13, 14, 15, 16, 17, 18, 19, 20, 21, 22, 23, 24, 25, 26], "kicked_atoms": [45], "direction_of_the_kick": [0, 0, 1], "moves_of_over_0.2_Å_by_the_end_of_the_trial_at_6.204_eV": {"Cl 45": [0.66, -0.28, 3.35], "H 46": [-0.27, -0.03, 0.2], "H 49": [-0.23, 0.19, 0.34], "Si 51": [-0.18, 0.01, 0.37], "Si 55": [-0.04, 0.21, 0.61], "Cl 60": [-0.08, 0.07, 0.36], "Si 75": [-0.08, -0.02, 0.31], "H 79": [-0.13, -0.02, 0.29], "Cl 81": [-0.24, 0.23, 0.75]}}, "run_times": ["r²SCAN relaxation in VASP (84 atoms): 333 s on 32 vCPUs (AMD EPYC).", "single point in VASP (r²SCAN), 7 runs (83 to 84 atoms): 74 to 403 s each on 32 vCPUs (AMD EPYC, Intel Xeon).", "single points of a free atom or molecule in VASP, in several spin states (r²SCAN) (1 atoms): 31 s on 16 vCPUs (AMD EPYC).", "a leg of a r²SCAN trajectory in VASP, 6 runs (84 atoms): 1,838 to 4,905 s each on 32 vCPUs (AMD EPYC).", "single points in VASP (r²SCAN, r²SCAN+rVV10, PBEsol, RPBE), 2 runs (83 to 84 atoms): 192 to 267 s each on 32 vCPUs (AMD EPYC).", "single points of a free atom or molecule in VASP, in several spin states (r²SCAN, r²SCAN+rVV10, PBEsol, RPBE) (1 atoms): 41 s on 16 vCPUs (AMD EPYC).", "r²SCAN single point in VASP, with Bader's charges by critic2 (84 atoms): 150 s on 32 vCPUs (AMD EPYC).", "single points in VASP (r²SCAN, HSE06), 2 runs (83 to 84 atoms): 802 to 2,138 s each on 32 vCPUs (Intel Xeon).", "single points of a free atom or molecule in VASP, in several spin states (r²SCAN, HSE06) (1 atoms): 42 s on 16 vCPUs (Intel Xeon)."]}